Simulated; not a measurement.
{"formula": "CeCuF5", "space_group": "C2/c", "property": "orbital make-up of the electronic states", "method": {"name": "r²SCAN, with Löwdin's projections of the states", "program": "our DFT code", "known_error": "In our tests on 61 crystals, our DFT code and VASP agreed within 0.05 eV on a centre and 1 point on a share nine times in ten, but another choice of orbitals often changes a share by 10 to 60% of itself, and typically moves a centre by 0.1 eV, or by 0.3 for an early metal's d and 0.7 for a metal's p."}, "notes": ["Our DFT code projects the states on free atoms' orbitals, made orthogonal by Löwdin's method, and our own script averages over energy, so counts and shares are approximate.", "The remaining notes are on the crystal's structure and ground state.", "r²SCAN leaves the 4f electron of trivalent Ce at the Fermi level, which can make an insulator a metal. A partly filled 4f shell has several states in r²SCAN, and a calculation can end in one that is up to 0.1 eV per atom above the lowest.", "Without a U, r²SCAN can turn an insulating oxide or halide with moments into a metal.", "r²SCAN can give a metal moments that are too large, or that the real one lacks, and can choose the wrong order."], "caution": "The crystal's structure or ground state is in some doubt; see the notes after the results.", "structure": {"cell": {"a": 8.993, "b": 7.146, "c": 7.555, "beta": 113.8}, "sites": [["Ce", "4e", 0, 0.437, 0.25], ["Cu", "4a", 0, 0, 0], ["F", "4e", 0, 0.1003, 0.25], ["F", "8f", 0.0152, 0.3227, 0.9628], ["F", "8f", 0.2299, 0.0395, 0.6214]], "relaxed_in": "r²SCAN", "starting_structure": "a calculated one from the Alexandria database"}, "values": {"filled_shells": null, "shares_at_the_fermi_level_percent": null}, "ground_state": {"method": "r²SCAN", "program": "our DFT code", "energy_above_hull_meV_per_atom": 65, "magnetic_order": "ferromagnetic", "kind_of_order_is_decided_in_this_method": false}, "notes_on_the_results": {"notes": ["A run for this analysis departs from the ground state's: a moment differs by 1.21 μB. So one of the two isn't converged, or they are in different states. For that reason its figures, which follow, don't count as the crystal's values. Filled states per atom, of the shells that this analysis covers, with their centre, and in brackets their mean energies around the 10% and the 90% mark: Ce 5d, 1.0 electrons at −6.11 eV (−7.21 to −4.63); Ce 4f, 1.1 electrons at −1.09 eV (−5.61 to 0.00); Cu 3d, 9.3 electrons at −2.26 eV (−5.12 to −1.34); F 2p, 5.6 electrons at −5.48 eV (−6.83 to −4.37). Energies are from the Fermi level, and states are counted down to −12 eV. A shell may have gaps between its marks, and a little weight in a distant band can pull either one far out. The d shell of Ce is wide enough to take in part of its neighbours' states, so its count can be too high.", "A run for this analysis departs from the ground state's: a moment differs by 1.21 μB. So one of the two isn't converged, or they are in different states. For that reason its figures, which follow, don't count as the crystal's values. States at the Fermi level, per eV and per atom of each element: Ce 5d 0.012, Ce 4f 4.465, Cu 3d 1.231 and F 2p 0.044. So the states there are 74% Ce 4f, 20% Cu 3d, 4% F 2p and 1% in other orbitals. All the states, of both spins, per eV and atom: 0.858 at the Fermi level. Below it they average 0.487 over 0.3 eV and 0.193 over 1.5 eV, and above it 0.290 and 0.566. Within 1.5 eV of the Fermi level, and averaged over about 0.1 eV, that density is highest (2.48) at the upper end of that range. Unaveraged, it is under 0.002, as in a gap or a very light band, from about −1.02 to −0.17 eV.", "The remaining notes are on the crystal's structure and ground state.", "The magnetic order is undecided, since the lowest states are too close to rank with confidence."]}, "run_times": {"this_property": ["Our DFT code, r²SCAN single point with density of states, 2 runs (14 atoms, 1,440-point k-mesh for the density of states, spin-polarised): 6.3 min (245 k-points) and 8.0 min (800 k-points) on 16 vCPUs (Intel Xeon)."]}}